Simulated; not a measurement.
{"layers_of": "Ti", "formula": "Ti", "series": "Only the coverage changes.", "face": "Al₃Ti(110)", "about": "Part of a network of reactions for the thermal atomic layer deposition of Al3Ti on itself. The slab was cut from the crystal at rev-vdW-DF2's lattice (a = 3.833, c = 8.610 Å), and is 8.1 Å thick, with its lowest 57% of atoms held and Al outermost. In rev-vdW-DF2 it had the lowest surface energy of 23 endings of 9 low-index faces that aren't polar, each in its smallest cell, at chemical potentials midway between those of the film's equilibria with its two neighbouring solids. In rev-vdW-DF2's tests of this slab with Cl, CO and an adatom, a finer k-mesh than the energies' moved an energy of adsorption by up to 0.03 eV (1.9%), a wider cell (where the site was the same) by 0.007 eV (0.5%), and more held layers by 0.07 eV (4.5%), where the percentages are of those energies' mean size.", "method": "Plane-wave PAW DFT in our DFT code. rev-vdW-DF2 made the structures and vibrations, from starts that learned potentials proposed, and r²SCAN+rVV10, optB88-vdW and RPBE are single points on those structures. optB88-vdW is close kin to rev-vdW-DF2, so their agreement shows little. RPBE has no dispersion, so it binds large fragments too weakly, to the slab and to each other. A star marks what is adsorbed. Energies are electronic, with no zero-point energy unless they say so. PET-MAD ran with D3 dispersion. The slab is Al66Ti18, with its lowest 48 atoms held, in a cell of 1.40 nm² by 25 Å, with a dipole correction. Its k-mesh is 2×2 shifted for structures and 3×3 shifted for energies, which are extrapolated from a Gaussian smearing of 0.2 eV. Each energy had a search for lower electronic states. rev-vdW-DF2's also tested for a magnet, and the other methods have spin only where it found one. But r²SCAN+rVV10, which favours magnets, was tried with spin on this layer in any case. Each layer is the lowest that was found with every copy whole and touching the slab, and with no atom of the slab over about 1.8 Å from its site. It has to repeat with the cell, so an order that doesn't fit is missed. Copies may not come within bonding distance, of about 1.25 single bonds, except by metal, Si or B atoms, or as bare P. Nothing here tests a layer against breaking up, or against a compound of the film.", "known_errors": ["Against 9 binding energies of H, O and small molecules on Ru, Rh and Ir, derived from measurements, the mean absolute error was 0.33 eV (29% of the mean size) in rev-vdW-DF2, 0.49 (43%) in r²SCAN+rVV10, 0.33 (29%) in optB88-vdW and 0.29 (25%) in RPBE. In rev-vdW-DF2, all of them were too strong. RPBE's error is mostly that of NH₃ and two alkanes, which it binds too weakly or not at all. In rev-vdW-DF2, 7 differences between them of over 0.2 eV (0.61 on average) were 25% off, and 100% had the right sign. So rev-vdW-DF2 missed our pass mark (0.2 eV and 25%, with differences under 50% off and 85% right in sign). Trends between faces are barely tested. No measured case had a halogen, a precursor or a large ligand, or was on Mo or a compound.", "Against the 7 densest layers seen in vacuum on Ru and Rh, the mean absolute error was 0.10 of a layer (17% of the mean size) in rev-vdW-DF2, 0.14 (23%) in r²SCAN+rVV10, 0.10 (17%) in optB88-vdW and 0.08 (14%) in RPBE. Ours end where one more molecule binds by under 30 kT, partly at assumed temperatures, and Cl's and Br's were 56% and 31% too dense in rev-vdW-DF2, though slow sticking may limit the measured ones. Against 2 measured falls of binding with coverage on Ru, the mean absolute error was 0.18 eV (41% of the mean size) in rev-vdW-DF2, 0.15 (34%) in r²SCAN+rVV10, 0.18 (40%) in optB88-vdW and 0.07 (16%) in RPBE. So rev-vdW-DF2 met our pass mark (20% in the layers, and 0.2 eV and 50% in the falls). No measured case was of a large ligand, or on Mo or a compound.", "For 42 random fragments and faces, a search twice as long from another seed differed by 0.010 eV a copy on average over 216 counts (4% of their mean change with coverage), and 0.24 at worst, where no atom of the slab had moved by over 0.8 Å. Where one had, it was 0.037 eV a copy on average over 69 counts (11% of their mean change with coverage), and 0.23 at worst.", "In 54 random cases with no spin in the narrower cells, VASP's r²SCAN+rVV10 gave the changes in a copy's mean energy with coverage within 0.011 eV of this program's on average (2.4% of their mean size), and 0.05 eV at worst."], "search": "At each count the learned potential PET-MAD began 64 to 96 relaxations, of ordered and random arrangements and of changes to the lowest. Another learned potential also ranked the lowest, with short anneals. DFT relaxed up to 4 of each count, and a lower one may exist.", "reaction": "Ti(solid) → Ti*", "how_to_read": "A further copy's energy is the mean for those added since the row before. Structures have z from the clean slab's highest atom. Only the last listed copy vibrates, with everything else still, and it needn't be a typical one.", "clean_face_in_rev-vdW-DF2": {"sides_Å": [[10.84, 0.0], [-2.71, 12.91]], "repeats_of_its_smallest_cell": 6, "work_function_eV": 4.3, "highest_atoms_Å": "Ti 2.71 0.00 -1.28; Ti 8.13 0.00 -1.28; Ti 5.42 4.30 -1.28; Ti 0.00 4.30 -1.28; Ti 2.71 8.61 -1.28; Ti 8.13 8.61 -1.28; Al 5.42 0.00 -1.10; Al 0.00 0.00 -1.10; Al 8.13 4.30 -1.10; Al 2.71 4.30 -1.10; Al 5.42 8.61 -1.10; Al 0.00 8.61 -1.10; Al 4.06 2.15 0.00; Al 9.49 2.15 0.00; Al 6.78 6.46 0.00; Al 1.36 6.46 0.00; Al 4.07 10.76 0.00; Al -1.36 10.76 0.00; Al 6.78 2.15 0.00; Al 1.35 2.15 0.00; Al -1.36 6.46 0.00; Al 4.07 6.46 0.00; Al 6.78 10.76 0.00; Al 1.36 10.76 0.00"}, "layers": [{"copies": 1, "per_nm²": 0.7, "each_further_copy_eV": {"rev-vdW-DF2": 0.8, "r²SCAN+rVV10": 0.58, "optB88-vdW": 0.79, "RPBE": 0.67, "range": "0.22 eV, 31% of their mean size (0.22 eV without RPBE)", "signs": "agree"}, "in_rev-vdW-DF2": {"copies_by_their_bonds": {"Ti to 4 Al and 1 Ti": 1}, "bonds_to_the_slab_Å": {"Ti–Al": "2.77 to 2.78", "Ti–Ti": "2.40"}, "mean_bader_charge_e": 0.53, "work_function_eV": 4.09, "moment_of_the_cell_μB": 1.4, "largest_move_of_a_slab_atom_Å": 0.12, "the_last_copy's_wavenumbers_cm-1": "110 179 187", "structure_Å": "Ti 0.00 12.91 1.00"}}, {"copies": 4, "per_nm²": 2.9, "each_further_copy_eV": {"rev-vdW-DF2": 0.4, "r²SCAN+rVV10": 0.28, "optB88-vdW": 0.41, "RPBE": 0.29, "range": "0.13 eV, 38% of their mean size (0.13 eV without RPBE)", "signs": "agree"}, "mean_of_all_copies_eV": {"rev-vdW-DF2": 0.5, "r²SCAN+rVV10": 0.35, "optB88-vdW": 0.51, "RPBE": 0.39}, "in_rev-vdW-DF2": {"copies_by_their_bonds": {"Ti to 4 Al and 1 Ti": 2, "Ti to 5 Al": 2}, "bonds_to_the_slab_Å": {"Ti–Al": "2.64 to 2.83", "Ti–Ti": "2.64"}, "to_the_nearest_other_copy_Å": "2.53 to 2.54", "contacts_of_bonding_length_between_copies": {"Ti–Ti": 4}, "mean_bader_charge_e": 0.4, "work_function_eV": 4.01, "moment_of_the_cell_μB": 0.0, "largest_move_of_a_slab_atom_Å": 0.26, "the_last_copy_is_bonded": "Ti to 5 Al", "the_last_copy's_wavenumbers_cm-1": "144 179 186", "structure_Å": "Ti 2.73 0.00 1.30; Ti 8.15 0.00 1.30; Ti -2.86 12.91 1.28; Ti 5.26 0.00 1.28"}}, {"copies": 6, "per_nm²": 4.3, "each_further_copy_eV": {"rev-vdW-DF2": 0.59, "r²SCAN+rVV10": 0.4, "optB88-vdW": 0.6, "RPBE": 0.45, "range": "0.20 eV, 39% of their mean size (0.20 eV without RPBE)", "signs": "agree"}, "mean_of_all_copies_eV": {"rev-vdW-DF2": 0.53, "r²SCAN+rVV10": 0.37, "optB88-vdW": 0.54, "RPBE": 0.41}, "in_rev-vdW-DF2": {"copies_by_their_bonds": {"Ti to 4 Al and 1 Ti": 3, "Ti to 5 Al": 3}, "bonds_to_the_slab_Å": {"Ti–Al": "2.62 to 2.89", "Ti–Ti": "2.58 to 2.67"}, "to_the_nearest_other_copy_Å": "2.53 to 2.60", "contacts_of_bonding_length_between_copies": {"Ti–Ti": 5}, "mean_bader_charge_e": 0.42, "work_function_eV": 3.82, "moment_of_the_cell_μB": 2.97, "largest_move_of_a_slab_atom_Å": 0.25, "the_last_copy_is_bonded": "Ti to 5 Al", "the_last_copy's_wavenumbers_cm-1": "148 187 200", "structure_Å": "Ti 2.70 0.00 1.34; Ti 8.13 0.06 1.34; Ti 10.65 0.01 1.28; Ti 5.23 0.00 1.29; Ti 5.30 4.29 1.26; Ti 7.90 4.28 1.26"}}, {"copies": 8, "per_nm²": 5.7, "each_further_copy_eV": {"rev-vdW-DF2": 0.39, "r²SCAN+rVV10": 0.39, "optB88-vdW": 0.43, "RPBE": 0.39, "range": "0.04 eV, 10% of their mean size (0.04 eV without RPBE)", "signs": "agree"}, "mean_of_all_copies_eV": {"rev-vdW-DF2": 0.5, "r²SCAN+rVV10": 0.37, "optB88-vdW": 0.51, "RPBE": 0.4}, "in_rev-vdW-DF2": {"copies_by_their_bonds": {"Ti to 4 Al and 1 Ti": 4, "Ti to 5 Al": 4}, "bonds_to_the_slab_Å": {"Ti–Al": "2.62 to 2.90", "Ti–Ti": "2.70"}, "to_the_nearest_other_copy_Å": "2.70 to 2.71", "contacts_of_bonding_length_between_copies": {"Ti–Ti": 8}, "mean_bader_charge_e": 0.4, "work_function_eV": 3.89, "moment_of_the_cell_μB": 5.84, "largest_move_of_a_slab_atom_Å": 0.27, "the_last_copy_is_bonded": "Ti to 5 Al", "the_last_copy's_wavenumbers_cm-1": "87 182 194", "structure_Å": "Ti 2.71 8.49 1.40; Ti 8.14 4.36 1.26; Ti 8.13 8.49 1.40; Ti 5.42 4.43 1.40; Ti 5.42 8.56 1.26; Ti 0.00 4.43 1.40; Ti -0.01 8.56 1.26; Ti 2.72 4.36 1.26"}}, {"copies": 12, "per_nm²": 8.6, "each_further_copy_eV": {"rev-vdW-DF2": 0.06, "r²SCAN+rVV10": 0.27, "optB88-vdW": 0.07, "RPBE": 0.11, "range": "0.21 eV, 165% of their mean size (0.21 eV without RPBE)", "signs": "agree"}, "mean_of_all_copies_eV": {"rev-vdW-DF2": 0.35, "r²SCAN+rVV10": 0.34, "optB88-vdW": 0.36, "RPBE": 0.31}, "in_rev-vdW-DF2": {"copies_by_their_bonds": {"Ti to 4 Al and 1 Ti": 4, "Ti to 1 Al": 4, "Ti to 5 Al": 4}, "bonds_to_the_slab_Å": {"Ti–Al": "2.73 to 2.98", "Ti–Ti": "2.77"}, "to_the_nearest_other_copy_Å": "2.70 to 2.71", "contacts_of_bonding_length_between_copies": {"Ti–Ti": 28}, "mean_bader_charge_e": 0.24, "work_function_eV": 4.0, "largest_move_of_a_slab_atom_Å": 0.23, "the_last_copy_is_bonded": "Ti to 5 Al", "the_last_copy's_wavenumbers_cm-1": "177 187 198", "structure_Å": "Ti 8.14 8.82 1.43; Ti 6.78 10.76 2.72; Ti 1.36 10.76 2.72; Ti 5.43 -0.18 1.40; Ti 2.72 8.82 1.43; Ti 8.14 -0.21 1.43; Ti 4.07 10.76 2.73; Ti -1.35 10.76 2.73; Ti 0.00 8.79 1.40; Ti 5.43 8.79 1.40; Ti 0.01 12.70 1.43; Ti 8.14 12.73 1.40"}}, {"copies": 16, "per_nm²": 11.4, "each_further_copy_eV": {"rev-vdW-DF2": 0.28, "r²SCAN+rVV10": 0.02, "optB88-vdW": 0.3, "RPBE": 0.08, "range": "0.28 eV, 165% of their mean size (0.28 eV without RPBE)", "signs": "too near zero to tell"}, "mean_of_all_copies_eV": {"rev-vdW-DF2": 0.33, "r²SCAN+rVV10": 0.26, "optB88-vdW": 0.35, "RPBE": 0.25}, "in_rev-vdW-DF2": {"copies_by_their_bonds": {"Ti to 2 Al": 7, "Ti to 5 Al": 6, "Ti to 4 Al and 1 Ti": 3}, "bonds_to_the_slab_Å": {"Ti–Al": "2.62 to 3.04", "Ti–Ti": "2.69 to 2.73"}, "to_the_nearest_other_copy_Å": "2.49 to 3.00", "contacts_of_bonding_length_between_copies": {"Ti–Ti": 33}, "work_function_eV": 3.98, "moment_of_the_cell_μB": 1.61, "largest_move_of_a_slab_atom_Å": 0.28, "the_last_copy_is_bonded": "Ti to 2 Al", "the_last_copy's_wavenumbers_cm-1": "130 176 202", "structure_Å": "Ti 8.02 8.53 1.46; Ti 2.57 7.23 2.13; Ti 8.39 4.29 1.39; Ti 2.46 4.40 1.40; Ti 0.00 12.90 1.42; Ti 8.29 1.39 2.12; Ti 5.70 -0.04 1.35; Ti 7.82 12.97 1.37; Ti 0.14 5.63 2.11; Ti 5.44 4.26 1.38; Ti 5.16 8.70 1.35; Ti 0.31 8.55 1.37; Ti 5.25 11.61 2.09; Ti 2.85 9.96 2.13; Ti 5.49 6.48 2.51; Ti -0.18 2.95 2.15"}}, {"copies": 18, "per_nm²": 12.9, "each_further_copy_eV": {"rev-vdW-DF2": 0.2, "r²SCAN+rVV10": 0.17, "optB88-vdW": 0.19, "RPBE": 0.17, "range": "0.03 eV, 16% of their mean size (0.03 eV without RPBE)", "signs": "agree"}, "mean_of_all_copies_eV": {"rev-vdW-DF2": 0.32, "r²SCAN+rVV10": 0.25, "optB88-vdW": 0.33, "RPBE": 0.24}, "in_rev-vdW-DF2": {"copies_by_their_bonds": {"Ti to 2 Al": 9, "Ti to 5 Al": 6, "Ti to 4 Al and 1 Ti": 3}, "bonds_to_the_slab_Å": {"Ti–Al": "2.63 to 3.12", "Ti–Ti": "2.76 to 2.78"}, "to_the_nearest_other_copy_Å": "2.46 to 2.78", "contacts_of_bonding_length_between_copies": {"Ti–Ti": 42}, "mean_bader_charge_e": 0.3, "work_function_eV": 3.92, "moment_of_the_cell_μB": 1.85, "largest_move_of_a_slab_atom_Å": 0.23, "the_last_copy_is_bonded": "Ti to 5 Al", "the_last_copy's_wavenumbers_cm-1": "155 174 212", "structure_Å": "Ti 7.93 9.96 2.15; Ti 0.14 6.54 2.52; Ti 2.67 2.25 2.54; Ti 2.59 10.77 2.53; Ti 5.64 5.64 2.15; Ti 8.01 1.30 2.13; Ti 0.14 4.16 1.44; Ti 2.78 -0.17 1.47; Ti 2.59 8.45 1.43; Ti 5.55 2.97 2.15; Ti 5.54 11.55 2.16; Ti 8.02 7.26 2.16; Ti 5.65 0.10 1.40; Ti 5.63 8.64 1.41; Ti 7.93 4.35 1.41; Ti 10.57 -0.03 1.41; Ti -0.30 8.70 1.40; Ti 3.03 4.40 1.40"}}, {"copies": 22, "per_nm²": 15.7, "each_further_copy_eV": {"rev-vdW-DF2": 0.15, "r²SCAN+rVV10": 0.4, "optB88-vdW": 0.16, "RPBE": 0.26, "range": "0.25 eV, 103% of their mean size (0.25 eV without RPBE)", "signs": "agree"}, "mean_of_all_copies_eV": {"rev-vdW-DF2": 0.29, "r²SCAN+rVV10": 0.28, "optB88-vdW": 0.3, "RPBE": 0.24}, "in_rev-vdW-DF2": {"copies_by_their_bonds": {"Ti to 1 Al": 10, "Ti to 4 Al and 1 Ti": 6, "Ti to 5 Al": 6}, "bonds_to_the_slab_Å": {"Ti–Al": "2.71 to 3.13", "Ti–Ti": "2.76 to 2.93"}, "to_the_nearest_other_copy_Å": "2.57 to 2.75", "contacts_of_bonding_length_between_copies": {"Ti–Ti": 61}, "mean_bader_charge_e": 0.2, "work_function_eV": 3.62, "largest_move_of_a_slab_atom_Å": 0.31, "the_last_copy_is_bonded": "Ti to 4 Al and 1 Ti", "the_last_copy's_wavenumbers_cm-1": "136 149 224", "structure_Å": "Ti 2.68 8.66 1.40; Ti 4.14 10.57 2.79; Ti 6.86 10.96 2.87; Ti 4.01 6.67 2.82; Ti 6.79 6.63 2.85; Ti 5.41 4.60 1.69; Ti 8.12 -0.16 1.44; Ti 9.53 6.30 2.88; Ti 1.30 6.38 2.83; Ti -1.41 11.00 2.90; Ti 1.29 10.60 2.81; Ti 2.73 4.44 1.41; Ti 8.10 4.42 1.41; Ti -0.06 8.62 1.45; Ti 10.84 0.05 1.46; Ti 9.50 2.14 2.83; Ti 0.00 4.24 1.55; Ti 2.74 -0.14 1.45; Ti 5.43 -0.27 1.58; Ti 1.34 2.14 2.83; Ti 5.46 8.57 1.38; Ti 8.18 8.54 1.56"}}, {"copies": 24, "per_nm²": 17.1, "mean_of_all_copies_eV": {"rev-vdW-DF2": 0.26, "r²SCAN+rVV10": 0.26, "optB88-vdW": 0.27, "RPBE": 0.23}, "in_rev-vdW-DF2": {"copies_by_their_bonds": {"Ti to 1 Al": 10, "Ti to 4 Al and 1 Ti": 6, "Ti to 5 Al": 6, "Ti to 2 Al": 2}, "bonds_to_the_slab_Å": {"Ti–Al": "2.71 to 3.15", "Ti–Ti": "2.78 to 2.89"}, "to_the_nearest_other_copy_Å": "2.63 to 2.75", "contacts_of_bonding_length_between_copies": {"Ti–Ti": 71}, "work_function_eV": 3.65, "largest_move_of_a_slab_atom_Å": 1.04, "the_last_copy_is_bonded": "Ti to 4 Al and 1 Ti", "the_last_copy's_wavenumbers_cm-1": "181 214 244", "structure_Å": "Ti 8.12 8.33 1.64; Ti 1.38 6.51 2.90; Ti 9.51 6.27 2.86; Ti 1.80 10.68 2.83; Ti 0.00 4.30 1.47; Ti 4.10 9.42 3.46; Ti 2.72 0.27 1.63; Ti 6.78 6.24 2.88; Ti 4.03 6.22 2.82; Ti 2.67 4.30 1.40; Ti 8.17 4.31 1.39; Ti 6.33 10.85 2.84; Ti 5.50 8.37 1.46; Ti -0.01 0.18 1.48; Ti 5.34 0.24 1.46; Ti 4.03 12.11 3.46; Ti 1.33 2.33 2.86; Ti 9.46 2.11 2.90; Ti 5.42 4.31 1.41; Ti 8.12 0.29 1.45; Ti 6.81 2.39 2.82; Ti 4.06 2.36 2.88; Ti 0.01 8.43 1.48; Ti 2.72 8.33 1.46"}}, {"copies": 25, "per_nm²": 17.9, "mean_of_all_copies_eV": {"rev-vdW-DF2": 0.26, "r²SCAN+rVV10": 0.24, "optB88-vdW": 0.27, "RPBE": 0.22}, "in_rev-vdW-DF2": {"copies_by_their_bonds": {"Ti to 1 Al": 11, "Ti to 4 Al and 1 Ti": 6, "Ti to 5 Al": 6, "Ti to 2 Al": 2}, "bonds_to_the_slab_Å": {"Ti–Al": "2.73 to 3.11", "Ti–Ti": "2.77 to 2.99"}, "to_the_nearest_other_copy_Å": "2.56 to 2.79", "contacts_of_bonding_length_between_copies": {"Ti–Ti": 77}, "mean_bader_charge_e": 0.17, "work_function_eV": 3.64, "largest_move_of_a_slab_atom_Å": 1.04, "the_last_copy_is_bonded": "Ti to 5 Al", "the_last_copy's_wavenumbers_cm-1": "183 187 222", "structure_Å": "Ti 5.42 4.31 1.41; Ti 3.93 2.38 2.85; Ti 9.57 1.78 2.94; Ti 8.08 0.31 1.43; Ti 5.37 0.28 1.48; Ti 4.01 12.10 3.45; Ti 6.92 6.23 2.85; Ti 4.06 6.24 2.83; Ti 9.56 6.86 2.96; Ti 0.00 4.30 1.75; Ti 2.58 4.38 1.42; Ti 0.04 12.80 1.58; Ti -2.72 12.82 1.42; Ti 6.41 10.93 2.85; Ti 1.72 10.59 2.85; Ti 1.29 1.75 2.96; Ti 4.12 9.42 3.45; Ti 5.47 8.33 1.48; Ti 8.09 8.72 1.57; Ti 1.27 6.83 2.94; Ti -1.36 10.76 2.86; Ti 2.77 8.30 1.43; Ti 0.01 8.70 1.42; Ti 6.78 2.37 2.83; Ti 8.26 4.23 1.42"}}], "denser_layers": "With 26 copies PET-MAD's relaxations left no such layer: a copy rose out of contact with the slab (32 starts). DFT didn't try that count. So the last row is where the search ended, and a real layer may saturate before or after it.", "unevenness": "In rev-vdW-DF2 these counts lie above patches of a thinner and a denser layer: 4 (0.99 eV a cell), 6 (1.65 eV a cell), 8 (1.93 eV a cell), 12 (1.15 eV a cell), 16 (1.23 eV a cell), 18 (1.11 eV a cell), 22 (0.68 eV a cell). Either the copies gather into islands, or the denser layer rebuilds the face, or the cell or the search missed a lower arrangement.", "whether_the_methods_agree_on_further_copies": {"margin_eV": 0.05, "on_each_member's_sign": {"agree": 7, "disagree": 0, "too_close_to_tell": 1}, "on_each_pair's_order": {"agree": 17, "disagree": 5, "too_close_to_tell": 6}}, "doubts": ["Some of these results are doubtful; see the notes after them."], "notes_on_the_results": {"doubts": ["The layer of 4 had the program's warning on its electronic state: changed order.", "The layer of 6 had the program's warning on its electronic state: changed order.", "The layer of 8 has a moment in r²SCAN+rVV10 that differs from rev-vdW-DF2's by over 2 μB, so that energy may include the slab's own magnetism.", "The layer of 12 has a moment in r²SCAN+rVV10 that differs from rev-vdW-DF2's by over 2 μB, so that energy may include the slab's own magnetism.", "The layer of 16 has a moment in r²SCAN+rVV10 and RPBE that differs from rev-vdW-DF2's by over 2 μB, so that energy may include the slab's own magnetism.", "The layer of 16 had the program's warning on its electronic state: changed order.", "The layer of 18 had the program's warning on its electronic state: changed order, unconfirmed state.", "The layer of 22 had the program's warning on its electronic state: changed order, unconfirmed state.", "The layer of 24 has a moment in r²SCAN+rVV10 that differs from rev-vdW-DF2's by over 2 μB, so that energy may include the slab's own magnetism.", "The layer of 24 had the program's warning on its electronic state: lower energy magnetic state.", "The layer of 25 had the program's warning on its electronic state: changed order.", "With 24, 25 in the cell, atoms of the slab move by up to 1.0 Å, which the listed structures don't show. So those energies include a lifting of atoms or a rebuilding of the face, which wasn't searched for itself. They can lie several eV a cell above the lowest, so no further copy's energy is listed between such a row and the next."]}, "run_times": ["a search for a fragment's layers with the learned potential PET-MAD (114 atoms): 2,484 s on 16 vCPUs (AMD EPYC).", "anneals by molecular dynamics, and relaxations with a learned potential, and not DFT, 10 runs (85 to 109 atoms): 93 to 129 s each on one shared H100.", "relaxations with a learned potential, and not DFT, 10 runs (85 to 109 atoms): 1 to 2 s each on one shared H100.", "rev-vdW-DF2 relaxation of a slab in our DFT code, 33 runs (84 to 109 atoms): 22 to 1,715 s each on 16 vCPUs (AMD EPYC).", "rev-vdW-DF2 single point on a slab in our DFT code, with a search for lower electronic states, 11 runs (84 to 109 atoms): 16 to 1,376 s each on 16 vCPUs (AMD EPYC).", "r²SCAN+rVV10 single point on a slab in our DFT code, with a search for lower electronic states, 11 runs (84 to 109 atoms): 87 to 2,763 s each on 16 vCPUs (AMD EPYC, Intel Xeon).", "optB88-vdW single point on a slab in our DFT code, with a search for lower electronic states, 10 runs (84 to 109 atoms): 23 to 622 s each on 16 vCPUs (AMD EPYC).", "RPBE single point on a slab in our DFT code, with a search for lower electronic states, 10 runs (84 to 109 atoms): 21 to 226 s each on 16 vCPUs (AMD EPYC).", "rev-vdW-DF2 force constants of an adsorbate by finite differences in our DFT code, 10 runs (85 to 109 atoms): 139 to 377 s each on 16 vCPUs (AMD EPYC).", "rev-vdW-DF2 single point on a slab in our DFT code, with a search for lower electronic states (102 atoms): 725 s on 32 vCPUs (AMD EPYC).", "r²SCAN+rVV10 single point on a slab in our DFT code, with a search for lower electronic states, 4 runs (102 to 109 atoms): 665 to 2,785 s each on 32 vCPUs (AMD EPYC).", "optB88-vdW single point on a slab in our DFT code, with a search for lower electronic states (102 atoms): 263 s on 32 vCPUs (AMD EPYC).", "RPBE single point on a slab in our DFT code, with a search for lower electronic states (102 atoms): 192 s on 32 vCPUs (AMD EPYC)."]}